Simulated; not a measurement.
{"material": "amorphous Y₀.₇P₀.₃O₁.₈ on monolayer WSe₂", "family": "amorphous insulators on monolayer channels", "design": {"channel": "WSe2", "host": "Y", "guest": "P", "share": 0.3, "nitrogen": 0}, "what": "one periodic stack of amorphous Y₀.₇P₀.₃O₁.₈ and monolayer WSe₂, with two interfaces", "formula": "W12Y31H8O83P13Se24", "method": "A stack is periodic, with one perfect trigonal prismatic sheet of 12 formula units between the two faces of a film of the insulator. The film was melted and quenched alone by the learned potential PET-MAD, with every mass set to 25 u, and four hydrogens on each face, which extra anions balance (two H₂O in an oxide). Restraints kept it within 21 Å, the anions apart, and each hydrogen on an anion near its face. That potential, with D3's dispersion, laid the sheet on the film and set the stack's height. Then r²SCAN+rVV10 relaxed its atoms for up to about eight steps at Γ, and r²SCAN at one other k-point lined up the sheet and the film's middle by the potentials at their atoms. The insulator's edges are medians over 6 cells of the glass alone, which PET-MAD quenched and r²SCAN relaxed. They are from PBE0 with 1/ε∞ of exact exchange, in one snapshot of PET-MAD's zero-point and 300 K vibrations. The sheet is cut from the 2H crystal, as r²SCAN+rVV10 relaxes that. Its edges are the free sheet's in HSE06, each moved as spin–orbit coupling moves r²SCAN's. The code is our DFT code, but for the crystal, the spin–orbit shifts and the glass's ε∞, which are VASP's.", "check_against_measurements": {"summary": "This method failed its check, against 20 barriers for holes by photoemission on MoS₂ and WS₂ of one or more layers. A change of insulator was 1.31 eV off (root mean square), where 0.5 was allowed and predicting no change gives 1.28. The values were 1.0 eV off, and the worst, one each of TiO₂ and ZnO, 2.5 eV. Three changes of channel on silica were 0.95 eV off, against 0.57. Six conduction edges by internal photoemission were from 0.4 eV too low to 1.4 eV too high. These figures are from before hydrogen was tethered to the anions in the melt. The channel's gap, which the barrier for electrons subtracts, is unchecked, as are the density, the permittivity and the bonds.", "properties": {}}, "caveats": ["The barriers rest on the dipoles of the film's faces, which the potential and the assumed amount of hydrogen set, and the standard errors leave that out. The potential feels no long-range field, and nothing keeps a film unpolarised. So a stack's barriers are for the film's middle, between faces whose own can differ by 2 eV. An insulator that is grown on a sheet may meet it quite differently, and its screening of the sheet's gap isn't included.", "A stack has a gap if r²SCAN gives it over 0.3 eV at its one k-point. The others are averaged in, and the mean is unsound if they are the majority.", "By our own rule, a cell is partly crystallised if its cations' strongest Bragg peak is over half a perfect crystal's. Glassy ones have 0.15 to 0.4 of it, and some lie between.", "The hybrid's gaps of these glasses can miss those of real films by about 2 eV either way. Silica's is 9.9 eV against a measured 8.9 (Afanas'ev and Stesmans, 2000).", "The quick quench leaves defects in some films, such as molecules of water, or silicon with under four anions."], "this_stack": {"electron_barrier_ev": 3.104, "hole_barrier_ev": 2.194, "r2scan_gap_at_one_k_point_ev": 2.278}, "mean_of_all_stacks": {"electron_barrier_ev": 3.003, "hole_barrier_ev": 2.295, "percent_with_a_gap": 81.25}, "partly_crystallised": false, "strongest_bragg_peak_of_the_cations": 0.21, "closest_pair_across_without_hydrogen": {"atoms": "Se–O", "angstrom": 2.96}, "hydrogens_on_no_anion": 0, "oxygens_with_two_or_more_hydrogens": 1, "quench_ps": 14.7, "structure_from_learned_potential": {"lattice_angstrom": [[11.424, 0.0, 0.0], [-5.712, 9.894, 0.0], [0.0, 0.0, 26.023]], "sites_fractional": [["W", 0.1484, 0.6429, 0.0598], ["Se", 0.8148, 0.31, 0.9959], ["Se", 0.8152, 0.3097, 0.1239], ["W", 0.3163, 0.9759, 0.0599], ["Se", 0.9818, 0.6413, 0.9954], ["Se", 0.9822, 0.6432, 0.1239], ["W", 0.1481, 0.1434, 0.0596], ["Se", 0.8135, 0.8078, 0.9967], ["Se", 0.8155, 0.8103, 0.1205], ["W", 0.3148, 0.4772, 0.0602], ["Se", 0.9827, 0.1447, 0.9954], ["Se", 0.9815, 0.1429, 0.1234], ["W", 0.4821, 0.8108, 0.0599], ["Se", 0.1487, 0.4765, 0.9958], ["Se", 0.1469, 0.4752, 0.1233], ["W", 0.4826, 0.3101, 0.0604], ["Se", 0.1498, 0.976, 0.9961], ["Se", 0.1482, 0.9761, 0.1233], ["W", 0.6454, 0.6404, 0.0596], ["Se", 0.316, 0.3109, 0.9971], ["Se", 0.3143, 0.3094, 0.1238], ["W", 0.8145, 0.979, 0.059], ["Se", 0.4806, 0.6433, 0.9959], ["Se", 0.4813, 0.6436, 0.124], ["W", 0.6486, 0.143, 0.0598], ["Se", 0.3155, 0.8095, 0.9958], ["Se", 0.315, 0.8093, 0.124], ["W", 0.8152, 0.4764, 0.06], ["Se", 0.482, 0.1435, 0.996], ["Se", 0.482, 0.1429, 0.124], ["W", 0.9834, 0.8081, 0.0591], ["Se", 0.6483, 0.4754, 0.996], ["Se", 0.6486, 0.4769, 0.1241], ["W", 0.9812, 0.3097, 0.0596], ["Se", 0.6475, 0.9769, 0.9952], ["Se", 0.6492, 0.977, 0.1237], ["Y", 0.3848, 0.2746, 0.8289], ["O", 0.013, 0.482, 0.6971], ["O", 0.7528, 0.896, 0.7408], ["O", 0.7198, 0.8075, 0.321], ["Y", 0.8535, 0.8208, 0.6788], ["Y", 0.1286, 0.7355, 0.5731], ["O", 0.5956, 0.4183, 0.6333], ["O", 0.5171, 0.226, 0.3932], ["Y", 0.1159, 0.2811, 0.5192], ["O", 0.5912, 0.9368, 0.7936], ["Y", 0.1813, 0.0661, 0.6258], ["Y", 0.9404, 0.7795, 0.4424], ["Y", 0.1134, 0.6543, 0.3638], ["O", 0.1057, 0.8266, 0.3903], ["P", 0.9429, 0.1174, 0.6136], ["Y", 0.8629, 0.9862, 0.8171], ["O", 0.5736, 0.9561, 0.5929], ["Y", 0.7482, 0.3919, 0.5364], ["Y", 0.1583, 0.4634, 0.6404], ["O", 0.4451, 0.9413, 0.421], ["O", 0.4848, 0.1541, 0.6473], ["Y", 0.4528, 0.3217, 0.462], ["O", 0.9961, 0.4094, 0.2686], ["Y", 0.3007, 0.9921, 0.3712], ["O", 0.4455, 0.4415, 0.3915], ["O", 0.7541, 0.2997, 0.607], ["O", 0.2866, 0.0713, 0.4679], ["O", 0.2201, 0.1663, 0.8873], ["O", 0.9249, 0.1856, 0.8043], ["Y", 0.7386, 0.8832, 0.4058], ["O", 0.8465, 0.3406, 0.4703], ["P", 0.2007, 0.0101, 0.516], ["Y", 0.8273, 0.4776, 0.6597], ["O", 0.5165, 0.7708, 0.4529], ["Y", 0.9424, 0.3622, 0.7736], ["O", 0.4578, 0.455, 0.8845], ["O", 0.3865, 0.2841, 0.687], ["O", 0.815, 0.0378, 0.2767], ["O", 0.5058, 0.8035, 0.3614], ["P", 0.4375, 0.802, 0.4123], ["P", 0.6035, 0.8633, 0.7461], ["O", 0.6131, 0.4675, 0.5142], ["O", 0.3109, 0.778, 0.5302], ["P", 0.6726, 0.3348, 0.7607], ["O", 0.6857, 0.226, 0.3356], ["O", 0.8629, 0.13, 0.6576], ["O", 0.5982, 0.3827, 0.3135], ["O", 0.8131, 0.833, 0.2374], ["O", 0.913, 0.6781, 0.6998], ["O", 0.1158, 0.8563, 0.6368], ["O", 0.7302, 0.2706, 0.7214], ["O", 0.0869, 0.8617, 0.5093], ["O", 0.7739, 0.3854, 0.8047], ["P", 0.7322, 0.8854, 0.2715], ["O", 0.1435, 0.095, 0.5392], ["O", 0.0396, 0.9405, 0.7956], ["O", 0.4345, 0.458, 0.7852], ["O", 0.0978, 0.4335, 0.4623], ["O", 0.2423, 0.6926, 0.6433], ["O", 0.059, 0.0203, 0.7049], ["O", 0.1146, 0.1877, 0.4449], ["Y", 0.3945, 0.7376, 0.2859], ["O", 0.235, 0.9721, 0.7381], ["O", 0.1854, 0.3573, 0.2572], ["P", 0.0848, 0.1246, 0.3917], ["O", 0.5122, 0.6937, 0.5554], ["O", 0.5562, 0.9132, 0.6994], ["O", 0.6455, 0.7003, 0.6554], ["O", 0.3445, 0.05, 0.8447], ["P", 0.9769, 0.4426, 0.4415], ["O", 0.1635, 0.4781, 0.5606], ["O", 0.6657, 0.4477, 0.7321], ["Y", 0.8764, 0.2183, 0.3253], ["O", 0.9446, 0.6024, 0.2982], ["O", 0.3394, 0.4094, 0.5088], ["Y", 0.1265, 0.738, 0.7022], ["O", 0.5687, 0.2097, 0.4972], ["Y", 0.3183, 0.6079, 0.4999], ["O", 0.6563, 0.0186, 0.4891], ["P", 0.5602, 0.2432, 0.3341], ["O", 0.1446, 0.7512, 0.8631], ["O", 0.0954, 0.5383, 0.8142], ["O", 0.2871, 0.0002, 0.5604], ["O", 0.9477, 0.9452, 0.8887], ["O", 0.3697, 0.5224, 0.6483], ["O", 0.783, 0.0861, 0.389], ["O", 0.2902, 0.6867, 0.4172], ["O", 0.9155, 0.5704, 0.584], ["O", 0.0611, 0.2196, 0.3552], ["O", 0.2261, 0.5931, 0.2321], ["O", 0.5313, 0.2253, 0.7794], ["Y", 0.4658, 0.7488, 0.6311], ["O", 0.5944, 0.8421, 0.2472], ["Y", 0.4956, 0.4993, 0.571], ["Y", 0.1429, 0.9442, 0.8741], ["O", 0.2191, 0.1427, 0.3677], ["O", 0.6848, 0.7808, 0.8505], ["Y", 0.6225, 0.5727, 0.3443], ["O", 0.2203, 0.1736, 0.7732], ["O", 0.3793, 0.2604, 0.593], ["O", 0.7569, 0.6847, 0.4012], ["O", 0.4533, 0.5552, 0.2903], ["O", 0.2558, 0.7678, 0.7779], ["O", 0.8958, 0.1305, 0.5596], ["O", 0.5124, 0.7088, 0.7509], ["Y", 0.4719, 0.9938, 0.5267], ["O", 0.0951, 0.228, 0.6183], ["Y", 0.508, 0.5134, 0.7072], ["P", 0.15, 0.468, 0.2664], ["P", 0.1423, 0.0314, 0.7528], ["O", 0.9967, 0.5866, 0.4477], ["O", 0.3235, 0.6819, 0.8546], ["Y", 0.2846, 0.3654, 0.3354], ["Y", 0.6636, 0.1202, 0.6491], ["O", 0.4399, 0.1284, 0.3069], ["O", 0.2819, 0.8182, 0.3221], ["P", 0.4655, 0.2762, 0.641], ["Y", 0.7122, 0.9052, 0.535], ["Y", 0.6673, 0.158, 0.4305], ["O", 0.959, 0.4125, 0.3833], ["Y", 0.4186, 0.9936, 0.7842], ["O", 0.9329, 0.9759, 0.6147], ["O", 0.2101, 0.5264, 0.3226], ["P", 0.2021, 0.6818, 0.8291], ["O", 0.8211, 0.8664, 0.4798], ["Y", 0.4731, 0.6219, 0.8348], ["O", 0.9719, 0.978, 0.3913], ["H", 0.8192, 0.855, 0.2012], ["H", 0.9629, 0.6722, 0.2735], ["H", 0.4547, 0.5336, 0.2546], ["H", 0.9464, 0.5272, 0.2797], ["H", 0.9077, 0.9393, 0.9218], ["H", 0.4407, 0.4384, 0.9207], ["H", 0.1556, 0.193, 0.8968], ["H", 0.735, 0.7563, 0.8736]]}, "structure_after_r2scan": {"lattice_angstrom": [[11.424, 0.0, 0.0], [-5.712, 9.894, 0.0], [0.0, 0.0, 26.023]], "sites_fractional": [["W", 0.138, 0.609, 0.0608], ["Se", 0.8044, 0.2761, 0.9963], ["Se", 0.804, 0.2756, 0.1249], ["W", 0.3056, 0.9423, 0.0604], ["Se", 0.9713, 0.6073, 0.9959], ["Se", 0.9712, 0.6091, 0.1249], ["W", 0.1381, 0.1097, 0.0605], ["Se", 0.8018, 0.7725, 0.9964], ["Se", 0.8037, 0.7729, 0.1232], ["W", 0.3033, 0.4424, 0.0616], ["Se", 0.9715, 0.1106, 0.9966], ["Se", 0.9709, 0.1088, 0.1244], ["W", 0.4713, 0.7768, 0.0609], ["Se", 0.1381, 0.4427, 0.9965], ["Se", 0.1361, 0.4419, 0.1253], ["W", 0.4709, 0.2751, 0.0612], ["Se", 0.1386, 0.9424, 0.9964], ["Se", 0.1371, 0.9413, 0.124], ["W", 0.6356, 0.6068, 0.0605], ["Se", 0.3054, 0.2775, 0.9975], ["Se", 0.3037, 0.2751, 0.1255], ["W", 0.8039, 0.9416, 0.0601], ["Se", 0.4694, 0.6094, 0.9971], ["Se", 0.471, 0.6096, 0.1254], ["W", 0.6378, 0.1091, 0.0604], ["Se", 0.3047, 0.7753, 0.9963], ["Se", 0.3047, 0.7764, 0.1251], ["W", 0.8044, 0.4424, 0.0607], ["Se", 0.4714, 0.1097, 0.9962], ["Se", 0.4712, 0.1081, 0.1251], ["W", 0.9706, 0.7737, 0.0597], ["Se", 0.637, 0.4409, 0.9965], ["Se", 0.6375, 0.442, 0.1252], ["W", 0.9708, 0.2764, 0.0607], ["Se", 0.6373, 0.9423, 0.996], ["Se", 0.639, 0.9434, 0.1246], ["Y", 0.385, 0.276, 0.8295], ["O", 0.0137, 0.4877, 0.6975], ["O", 0.7537, 0.8994, 0.7402], ["O", 0.7292, 0.8177, 0.3136], ["Y", 0.8559, 0.8258, 0.6774], ["Y", 0.1323, 0.748, 0.5734], ["O", 0.6016, 0.4195, 0.6285], ["O", 0.5135, 0.2357, 0.3943], ["Y", 0.1178, 0.2942, 0.5186], ["O", 0.5937, 0.9356, 0.796], ["Y", 0.1832, 0.0764, 0.6252], ["Y", 0.9413, 0.7906, 0.4415], ["Y", 0.121, 0.6661, 0.3659], ["O", 0.1091, 0.8367, 0.3906], ["P", 0.9464, 0.1222, 0.612], ["Y", 0.8619, 0.9879, 0.8172], ["O", 0.5846, 0.9613, 0.5974], ["Y", 0.7483, 0.4058, 0.5384], ["Y", 0.159, 0.4718, 0.6404], ["O", 0.4571, 0.9544, 0.4148], ["O", 0.492, 0.154, 0.6323], ["Y", 0.4525, 0.3352, 0.4626], ["O", 0.9981, 0.4147, 0.2687], ["Y", 0.3047, 0.0027, 0.3724], ["O", 0.4478, 0.4554, 0.3912], ["O", 0.766, 0.3081, 0.6073], ["O", 0.283, 0.0776, 0.4666], ["O", 0.2142, 0.1645, 0.8853], ["O", 0.9216, 0.1868, 0.8045], ["Y", 0.7478, 0.8975, 0.4005], ["O", 0.8433, 0.3544, 0.4712], ["P", 0.1962, 0.0186, 0.5146], ["Y", 0.8317, 0.4851, 0.66], ["O", 0.5308, 0.7928, 0.4541], ["Y", 0.9436, 0.3654, 0.7739], ["O", 0.4539, 0.455, 0.8841], ["O", 0.3939, 0.2737, 0.6818], ["O", 0.8078, 0.0571, 0.2812], ["O", 0.5113, 0.8005, 0.3617], ["P", 0.448, 0.8143, 0.4121], ["P", 0.6047, 0.8662, 0.7469], ["O", 0.6169, 0.4844, 0.513], ["O", 0.323, 0.7999, 0.5338], ["P", 0.674, 0.3395, 0.7607], ["O", 0.6875, 0.2421, 0.3384], ["O", 0.8701, 0.1332, 0.6579], ["O", 0.5936, 0.3921, 0.3144], ["O", 0.826, 0.8859, 0.2276], ["O", 0.9157, 0.685, 0.7001], ["O", 0.1213, 0.8658, 0.6379], ["O", 0.7305, 0.2735, 0.7219], ["O", 0.0831, 0.8695, 0.5091], ["O", 0.7771, 0.3944, 0.804], ["P", 0.7346, 0.9074, 0.2689], ["O", 0.1408, 0.1052, 0.5371], ["O", 0.0437, 0.9486, 0.7954], ["O", 0.436, 0.4589, 0.7837], ["O", 0.0953, 0.4446, 0.4638], ["O", 0.2452, 0.6991, 0.6445], ["O", 0.063, 0.0256, 0.7047], ["O", 0.1219, 0.2032, 0.444], ["Y", 0.3961, 0.7458, 0.2858], ["O", 0.2375, 0.974, 0.7389], ["O", 0.1912, 0.3679, 0.2566], ["P", 0.0911, 0.1392, 0.3911], ["O", 0.5104, 0.7024, 0.5561], ["O", 0.5564, 0.9215, 0.7021], ["O", 0.6459, 0.7003, 0.6557], ["O", 0.3448, 0.0524, 0.8446], ["P", 0.9756, 0.4562, 0.4436], ["O", 0.1661, 0.4932, 0.5607], ["O", 0.6651, 0.4492, 0.7305], ["Y", 0.8781, 0.237, 0.33], ["O", 0.963, 0.6169, 0.297], ["O", 0.3408, 0.4243, 0.5088], ["Y", 0.1287, 0.7441, 0.7029], ["O", 0.5647, 0.2262, 0.5001], ["Y", 0.323, 0.6257, 0.502], ["O", 0.6446, 0.0369, 0.4951], ["P", 0.5595, 0.2541, 0.3357], ["O", 0.1473, 0.7531, 0.863], ["O", 0.0981, 0.5416, 0.8136], ["O", 0.2793, 0.0087, 0.5602], ["O", 0.944, 0.938, 0.8883], ["O", 0.3697, 0.5241, 0.6479], ["O", 0.7867, 0.1028, 0.394], ["O", 0.3003, 0.7008, 0.4195], ["O", 0.9186, 0.5826, 0.5855], ["O", 0.0652, 0.2329, 0.3548], ["O", 0.2257, 0.6014, 0.2321], ["O", 0.5344, 0.2294, 0.7804], ["Y", 0.4684, 0.7554, 0.6333], ["O", 0.594, 0.8594, 0.2468], ["Y", 0.4975, 0.51, 0.5707], ["Y", 0.1409, 0.9434, 0.873], ["O", 0.2246, 0.1565, 0.367], ["O", 0.6869, 0.7769, 0.8484], ["Y", 0.6226, 0.5852, 0.3428], ["O", 0.2286, 0.1799, 0.7709], ["O", 0.3822, 0.2709, 0.5878], ["O", 0.763, 0.7002, 0.3974], ["O", 0.4557, 0.5661, 0.2882], ["O", 0.2598, 0.7713, 0.7781], ["O", 0.8954, 0.1339, 0.559], ["O", 0.5126, 0.7115, 0.7493], ["Y", 0.4787, 0.022, 0.5401], ["O", 0.0981, 0.2368, 0.6161], ["Y", 0.5065, 0.511, 0.7057], ["P", 0.1521, 0.4756, 0.2662], ["P", 0.1468, 0.0365, 0.7523], ["O", 0.9987, 0.6009, 0.4509], ["O", 0.3258, 0.6832, 0.8544], ["Y", 0.289, 0.3765, 0.3347], ["Y", 0.6768, 0.1294, 0.6509], ["O", 0.4427, 0.1378, 0.3077], ["O", 0.2888, 0.8277, 0.324], ["P", 0.4714, 0.277, 0.6333], ["Y", 0.6986, 0.9078, 0.5302], ["Y", 0.6595, 0.1659, 0.4338], ["O", 0.9606, 0.4299, 0.385], ["Y", 0.4224, 0.9961, 0.7852], ["O", 0.9421, 0.9837, 0.614], ["O", 0.2116, 0.5346, 0.3225], ["P", 0.2052, 0.6844, 0.829], ["O", 0.8201, 0.8802, 0.4761], ["Y", 0.4742, 0.6226, 0.8335], ["O", 0.9787, 0.9924, 0.3901], ["H", 0.8801, 0.9673, 0.208], ["H", 0.9862, 0.6867, 0.2717], ["H", 0.4542, 0.5419, 0.2525], ["H", 0.9606, 0.5388, 0.279], ["H", 0.8977, 0.9216, 0.9206], ["H", 0.4365, 0.442, 0.9204], ["H", 0.1494, 0.1911, 0.8946], ["H", 0.7389, 0.7499, 0.8695]]}, "definitions": "The barrier for holes is the channel's valence edge less the insulator's, and that for electrons is the insulator's conduction edge less the channel's. By our own rule, the glass's valence edge passes over one filled level for every 20 anions, which in oxides usually puts it 0.2 to 0.7 eV under the highest, and with nitrogen can put it further. Its conduction edge passes over up to as many empty levels that are spread over fewer than ten atoms.", "run_times": ["r²SCAN and HSE06 on the channel in our DFT code, 2 runs (3 to 12 atoms): 24 to 45 s each on 16 vCPUs (AMD EPYC, Intel Xeon).", "melt, quench and vibrations of the glass with PET-MAD, 6 runs (101 atoms): 1,452 to 2,289 s each on 4 vCPUs (AMD EPYC).", "r²SCAN relaxation of the glass in our DFT code, 6 runs (101 atoms): 129 to 437 s each on 16 vCPUs (AMD EPYC).", "levels of the glass in our DFT code, once with HSE06 and twice with dielectric-dependent PBE0, 6 runs (101 atoms): 184 to 382 s each on 16 vCPUs (AMD EPYC).", "melt and quench of the film with PET-MAD, 16 runs (135 atoms): 2,142 to 3,860 s each on 4 vCPUs (AMD EPYC).", "relaxation of the sheet on the film with PET-MAD and D3, 16 runs (171 atoms): 523 to 756 s each on 4 vCPUs (AMD EPYC).", "r²SCAN+rVV10 relaxation of the stack in our DFT code, 16 runs (171 atoms): 76 to 296 s each on 16 vCPUs (AMD EPYC, Intel Xeon)."]}